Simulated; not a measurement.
{"formula": "CaMgCo2Ge2", "space_group": "P-3m1", "property": "altermagnetism and spin splitting", "method": {"name": "r²SCAN", "program": "dft", "known_error": "Its classing of a given order agreed with a second analysis for all 137 antiferromagnets in our tests, so it is as sure as the calculated order and structure."}, "notes": ["The remaining notes are on the crystal's structure and ground state.", "r²SCAN puts the magnetic metals Cr, Fe and Co too low in energy beside many of their compounds, so one that has been made can seem unstable, most of all where that element is among its competing phases.", "r²SCAN can give a metal moments that are too large, or that the real one lacks, and can choose the wrong order."], "caution": "The crystal's structure or ground state is in some doubt; see the notes after the results.", "values": {"is_altermagnet": false, "largest_spin_moment_within_a_sphere_μB": 1.25}, "structure": {"cell": {"a": 4.138, "c": 6.939}, "sites": [["Ca", "1a", 0, 0, 0], ["Mg", "1b", 0, 0, 0.5], ["Co", "2d", "1/3", "2/3", 0.361], ["Ge", "2d", "1/3", "2/3", 0.7133]], "relaxed_in": "r²SCAN", "starting_structure": "a calculated one from the Alexandria database"}, "ground_state": {"method": "r²SCAN", "program": "dft", "energy_above_hull_meV_per_atom": 81, "magnetic_order": "antiferromagnetic"}, "notes_on_the_results": {"notes": ["In the calculated order, spins are opposed in 1/3 of the Co–Co pairs at 3.07 Å and in 2/3 at 4.14 Å. The real crystal's pattern can be another.", "It isn't an altermagnet, since a translation takes one spin's atoms to the other's, which makes the two spins' bands the same at every k-point. None of the orders that were searched is one.", "The remaining notes are on the crystal's structure and ground state.", "In its magnetic order, a distortion strains the crystal by up to 0.7% and shifts atoms by up to 0.02 Å, which is averaged out in the structure that is given."]}}